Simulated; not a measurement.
{"series": "A metal's adatom takes a ligand from the terrace and desorbs (the metal and its face: Mo on Mo(110); the element that it takes: Cl; its other ligands, which are O atoms: 2; the atoms of that element on the cell's terrace: 1)", "what_changes": "the atoms of that element that it already has", "about": "These values are gathered from the members' own records, and the series may have further members that aren't given here. A pair of members is compared in the methods that have both. The methods disagree on it if two put it in opposite orders, each by more than any stated margin, and it's otherwise too close to tell if one is within that margin. Signs are counted likewise. A percentage is null where the mean size is within the margin. Agreement between methods doesn't show that they're right.", "quantities": [{"quantity": "the reaction energy of the ligand's uptake, to the lowest adsorbed product found, in eV", "methods_and_checks": ["Plane-wave PAW DFT on slabs in the DFT code, with no zero-point terms. A learned potential proposed the structures, r²SCAN+rVV10 converged them, and any other method is a single point on those. This sort of step hasn't been checked against measurements. In a related check of 14 measured bonds of H, O, Cl and I atoms to metals, r²SCAN+rVV10 overbound by a mean 12% (28% in the four with a halogen), where RPBE erred by 5%. RPBE has no dispersion term, so can put a state that dispersion binds, as it does a large adsorbed molecule, far too high. The methods' agreement is therefore also counted without it."], "members": [{"member": "0", "note": "Its own record lists a doubt. One of its adsorbed product's ligands still sits in a hollow of the terrace.", "r²SCAN+rVV10": 0.53, "rev-vdW-DF2": 0.54, "RPBE": 0.41}, {"member": "1", "note": "One of its adsorbed product's ligands still sits in a hollow of the terrace.", "r²SCAN+rVV10": 0.51, "rev-vdW-DF2": 0.44, "RPBE": 0.49}], "agreement": {"margin": 0.03, "all methods but RPBE": {"on_each_member's_sign": {"agree": 2, "disagree": 0}, "on_each_pair's_order": {"agree": 0, "disagree": 0, "too_close_to_tell": 1}}, "all methods": {"on_each_member's_sign": {"agree": 2, "disagree": 0}, "on_each_pair's_order": {"agree": 0, "disagree": 1}}, "rev-vdW-DF2 against r²SCAN+rVV10": {"on_each_member's_sign": {"agree": 2, "disagree": 0}, "on_each_pair's_order": {"agree": 0, "disagree": 0, "too_close_to_tell": 1}, "mean_difference": -0.03, "mean_absolute_difference_as_percent_of_the_mean_size": 7.7, "mean_absolute_difference_in_changes_between_members_as_percent_of_their_mean_size": null}, "RPBE against r²SCAN+rVV10": {"on_each_member's_sign": {"agree": 2, "disagree": 0}, "on_each_pair's_order": {"agree": 0, "disagree": 0, "too_close_to_tell": 1}, "mean_difference": -0.07, "mean_absolute_difference_as_percent_of_the_mean_size": 13.5, "mean_absolute_difference_in_changes_between_members_as_percent_of_their_mean_size": null}}}, {"quantity": "the desorption energy of the lowest adsorbed product found, in eV", "methods_and_checks": ["Plane-wave PAW DFT on slabs in the DFT code, with no zero-point terms. A learned potential proposed the structures, r²SCAN+rVV10 converged them, and any other method is a single point on those. This sort of step hasn't been checked against measurements. In a related check of 14 measured bonds of H, O, Cl and I atoms to metals, r²SCAN+rVV10 overbound by a mean 12% (28% in the four with a halogen), where RPBE erred by 5%. RPBE has no dispersion term, so can put a state that dispersion binds, as it does a large adsorbed molecule, far too high. The methods' agreement is therefore also counted without it."], "members": [{"member": "0", "note": "Its own record lists a doubt. One of its adsorbed product's ligands still sits in a hollow of the terrace.", "r²SCAN+rVV10": 5.95, "rev-vdW-DF2": 5.51, "RPBE": 3.75}, {"member": "1", "note": "One of its adsorbed product's ligands still sits in a hollow of the terrace.", "r²SCAN+rVV10": 5.57, "rev-vdW-DF2": 4.99, "RPBE": 2.86}], "agreement": {"margin": 0.03, "all methods but RPBE": {"on_each_member's_sign": {"agree": 2, "disagree": 0}, "on_each_pair's_order": {"agree": 1, "disagree": 0}}, "all methods": {"on_each_member's_sign": {"agree": 2, "disagree": 0}, "on_each_pair's_order": {"agree": 1, "disagree": 0}}, "rev-vdW-DF2 against r²SCAN+rVV10": {"on_each_member's_sign": {"agree": 2, "disagree": 0}, "on_each_pair's_order": {"agree": 1, "disagree": 0}, "mean_difference": -0.51, "mean_absolute_difference_as_percent_of_the_mean_size": 8.9, "mean_absolute_difference_in_changes_between_members_as_percent_of_their_mean_size": 36.8}, "RPBE against r²SCAN+rVV10": {"on_each_member's_sign": {"agree": 2, "disagree": 0}, "on_each_pair's_order": {"agree": 1, "disagree": 0}, "mean_difference": -2.46, "mean_absolute_difference_as_percent_of_the_mean_size": 42.6, "mean_absolute_difference_in_changes_between_members_as_percent_of_their_mean_size": 134.2}}}, {"quantity": "the reaction energy, to the product in the gas, in eV", "methods_and_checks": ["Plane-wave PAW DFT on slabs in the DFT code, with no zero-point terms. A learned potential proposed the structures, r²SCAN+rVV10 converged them, and any other method is a single point on those. This sort of step hasn't been checked against measurements. In a related check of 14 measured bonds of H, O, Cl and I atoms to metals, r²SCAN+rVV10 overbound by a mean 12% (28% in the four with a halogen), where RPBE erred by 5%. RPBE has no dispersion term, so can put a state that dispersion binds, as it does a large adsorbed molecule, far too high. The methods' agreement is therefore also counted without it."], "members": [{"member": "0", "note": "Its own record lists a doubt. One of its adsorbed product's ligands still sits in a hollow of the terrace.", "r²SCAN+rVV10": 6.48, "rev-vdW-DF2": 6.05, "RPBE": 4.17}, {"member": "1", "note": "One of its adsorbed product's ligands still sits in a hollow of the terrace.", "r²SCAN+rVV10": 6.08, "rev-vdW-DF2": 5.43, "RPBE": 3.35}], "agreement": {"margin": 0.03, "all methods but RPBE": {"on_each_member's_sign": {"agree": 2, "disagree": 0}, "on_each_pair's_order": {"agree": 1, "disagree": 0}}, "all methods": {"on_each_member's_sign": {"agree": 2, "disagree": 0}, "on_each_pair's_order": {"agree": 1, "disagree": 0}}, "rev-vdW-DF2 against r²SCAN+rVV10": {"on_each_member's_sign": {"agree": 2, "disagree": 0}, "on_each_pair's_order": {"agree": 1, "disagree": 0}, "mean_difference": -0.54, "mean_absolute_difference_as_percent_of_the_mean_size": 8.6, "mean_absolute_difference_in_changes_between_members_as_percent_of_their_mean_size": 55.0}, "RPBE against r²SCAN+rVV10": {"on_each_member's_sign": {"agree": 2, "disagree": 0}, "on_each_pair's_order": {"agree": 1, "disagree": 0}, "mean_difference": -2.52, "mean_absolute_difference_as_percent_of_the_mean_size": 40.1, "mean_absolute_difference_in_changes_between_members_as_percent_of_their_mean_size": 105.0}}}]}